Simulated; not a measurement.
{"formula": "CrFeNi6", "space_group": "P4/mmm", "property": "magnetic ground state among collinear orders", "method": {"name": "r²SCAN", "program": "dft", "known_error": "On metals of V to Ni other than oxides and halides in our tests, it told rightly whether a magnet has a net moment or is an antiferromagnet in 82 of 96, made strong magnets' net moments 14% too large on average, and gave moments to 13 of 22 that have no magnetic order. Its competing phases and elements may have used any of our builds. Put on one zero, their energies agreed within 0.13 meV per atom in nine of ten, but about one magnetic run in fifty ended in another state."}, "notes": ["The moments are spins alone, and a site's is that within a sphere whose radius is about 0.4 of its atom's shortest bond.", "A label such as Ni1 counts that element's sites, in the structure's order.", "The polarisation is averaged over about 0.1 eV.", "Moments that are too large can reverse the polarisation's sign, as they do in iron.", "r²SCAN puts the magnetic metals Cr, Fe and Co too low in energy beside many of their compounds, so one that has been made can seem unstable, most of all where that element is among its competing phases.", "In our tests r²SCAN made most magnetic metals' net moments too large, a few by over half. A weak moment can be several times too large, and even a large one may not be real."], "caution": "Some of these results are doubtful; see the notes after them.", "values": {"magnetic_order": "ferromagnetic", "kind_of_order_is_decided_in_this_method": true, "net_moment_μB_per_formula_unit": 9.68, "magnetisation_T": 1.28, "site_moments_μB": {"Cr": 2.66, "Fe": 3.21, "Ni1": 0.7, "Ni2": 0.69}, "spin_polarisation_at_fermi_level_percent": 24, "list_of_orders": [{"order": "parallel spins", "energy_meV_per_magnetic_atom": 0}, {"order": "spins opposed in all of the Cr–Cr pairs at 3.52 Å, half of the Cr–Fe pairs at 3.53 Å and all of the Cr–Cr pairs at 4.99 Å", "energy_meV_per_magnetic_atom": 32}, {"order": "spins opposed in none of the Cr–Cr pairs at 3.52 Å, 1/4 of the Cr–Fe pairs at 3.53 Å and half of the Cr–Cr pairs at 4.99 Å", "energy_meV_per_magnetic_atom": 36}, {"order": "Cr opposed to Fe (spins opposed in none of the Cr–Cr pairs at 3.52 Å, all of the Cr–Fe pairs at 3.53 Å and none of the Cr–Cr pairs at 4.99 Å)", "energy_meV_per_magnetic_atom": 39}]}, "structure": {"cell": {"a": 4.994, "c": 3.523}, "sites": [["Cr", "1a", 0, 0, 0], ["Fe", "1c", 0.5, 0.5, 0], ["Ni", "2f", 0, 0.5, 0], ["Ni", "4k", 0.2528, 0.2528, 0.5]], "relaxed_in": "r²SCAN", "starting_structure": "a calculated one from the Alexandria database"}, "ground_state": {"method": "r²SCAN", "program": "dft", "energy_above_hull_meV_per_atom": 21}, "notes_on_the_results": {"notes": ["By their coarse meshes of k-points, the list's energies can be several meV off.", "This is the lowest state found from 13 collinear starts. The list's distances and energies, per Cr or Fe or Ni atom, are from rougher runs with fewer k-points, on the structure relaxed from parallel spins. With the two compared states relaxed and with the full k-points, the best other state of short period, with Cr opposed to Fe, lies 39 meV per Cr or Fe or Ni atom higher. An order that turns over less often, as with two layers up and two down, or unevenly, as with one spin in four, lies closer to parallel spins, at +32 meV per Cr or Fe or Ni atom in the rougher runs, but isn't counted as the best other state. At least one more order whose period is longer than the shortest in its direction lies closer too, and isn't counted either. The list leaves out further states, from +48 up."]}}